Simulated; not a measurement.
{"formula": "Y4Al2O9", "space_group": "P2_1/c", "property": "Seebeck coefficient against doping and temperature", "of": {"carriers": "holes"}, "method": {"name": "Boltzmann equation at a constant relaxation time, on HSE06's bands with spin–orbit coupling, as our own script fitted them to its levels and r²SCAN's", "program": "The DFT code and BoltzTraP2 26.3.1", "known_error": "In our only tests with gaps over 1 eV in r²SCAN, on three oxides and TiCoSb, whose gaps reach 2.2 eV, it fell short of all 14 measured coefficients, typically by a third. Our checks add no k-points between the lines that a note describes, so a value can occasionally be off by several times what they show, above all where many bands cross near an edge, as in a supercell."}, "notes": ["Each mass is that of one parabolic band with as many holes and the same conductivity or Seebeck coefficient.", "The values without an axis are for grains of all orientations side by side. In so low a symmetry the axes are the conductivity's principal ones, which are found anew at each doping and temperature.", "While one sign of carrier conducts, the coefficient depends on how the relaxation time changes with energy, and not on its length. The second set of values has scattering in proportion to the density of states, which in doped crystals missed measurements by more, nearly always falling short, and sometimes had the wrong sign.", "Doping only moves the Fermi level in the static crystal's bands, which is crude at 10²¹ per cm³. Phonon drag and polarons are left out, and whether the crystal can be so doped or so heated isn't calculated.", "The remaining notes are on the crystal's structure and ground state.", "The gap in r²SCAN is typically 20 to 30% too narrow, by our tests."], "caution": "Some of these results are doubtful; see the notes after them.", "structure": {"cell": {"a": 7.347, "b": 10.415, "c": 11.135, "beta": 108.35}, "sites": [["Y", "4e", 0.0852, 0.117, 0.4117], ["Y", "4e", 0.2321, 0.6118, 0.7131], ["Y", "4e", 0.2764, 0.0941, 0.8051], ["Y", "4e", 0.4092, 0.6326, 0.0587], ["Al", "4e", 0.0883, 0.6801, 0.3842], ["Al", "4e", 0.4551, 0.1748, 0.1243], ["O", "4e", 0.0258, 0.5244, 0.3293], ["O", "4e", 0.0332, 0.2286, 0.7477], ["O", "4e", 0.1134, 0.7366, 0.5366], ["O", "4e", 0.1891, 0.0033, 0.6064], ["O", "4e", 0.3185, 0.7228, 0.3824], ["O", "4e", 0.3218, 0.2366, 0.9779], ["O", "4e", 0.3334, 0.0002, 0.3911], ["O", "4e", 0.4329, 0.0104, 0.1414], ["O", "4e", 0.4759, 0.2418, 0.7659]], "relaxed_in": "r²SCAN", "starting_structure": "a calculated one from the Materials Project"}, "values": {"net_doping_per_cm3": [1e+18, 1e+19, 1e+20, 1e+21], "seebeck_coefficient_microvolt_per_K": {"300 K": [773, 575, 377, 183], "600 K": [829, 631, 432, 234], "900 K": [861, 662, 464, 265]}, "seebeck_coefficient_with_scattering_by_density_of_states_microvolt_per_K": {"300 K": [730, 532, 335, 151], "600 K": [809, 611, 412, 217], "900 K": [847, 649, 451, 253]}, "seebeck_coefficient_by_axis_microvolt_per_K": {"best conducting": {"300 K": [781, 582, 384, 183], "600 K": [822, 624, 425, 225], "900 K": [853, 654, 456, 257]}, "second": {"300 K": [781, 583, 386, 198], "600 K": [839, 640, 442, 243], "900 K": [864, 665, 467, null]}, "third": {"300 K": [738, 540, 342, 154], "600 K": [833, 635, 437, 244], "900 K": [878, 680, 482, 285]}}, "conductivity_over_relaxation_time_1e18_per_ohm_m_s": {"300 K": [0.0029, 0.029, 0.28, 2.6], "600 K": [0.0019, 0.019, 0.18, 1.7], "900 K": [0.0014, 0.014, 0.14, 1.3]}, "conductivity_over_relaxation_time_by_axis_1e18_per_ohm_m_s": {"best conducting": {"300 K": [0.0046, 0.046, 0.46, 4.3], "600 K": [0.0029, 0.029, 0.29, 2.7], "900 K": [0.0021, 0.021, 0.21, 2.0]}, "second": {"300 K": [0.0025, 0.025, 0.24, 2.2], "600 K": [0.0017, 0.017, 0.17, 1.6], "900 K": [0.0013, 0.013, 0.13, null]}, "third": {"300 K": [0.0016, 0.016, 0.16, 1.2], "600 K": [0.0009, 0.009, 0.09, 0.83], "900 K": [0.00071, 0.0071, 0.071, 0.68]}}, "fermi_level_below_the_valence_band_top_eV": {"300 K": [-0.18, -0.12, -0.06, 0.01], "600 K": [-0.41, -0.29, -0.17, -0.05], "900 K": [-0.66, -0.48, -0.3, -0.11]}, "conductivity_mass_in_electron_masses": {"300 K": [9.8, 9.8, 9.9, 11], "600 K": [15, 15, 15, 16], "900 K": [20, 20, 21, 22]}, "seebeck_mass_in_electron_masses": {"300 K": [8.7, 8.7, 8.7, 8.2], "600 K": [6.7, 6.7, 6.7, 6.4], "900 K": [5.7, 5.7, 5.7, 5.5]}, "highest_power_factor_over_relaxation_time_1e10_W_per_m_K2_s": {"300 K": 8.6, "600 K": 9.5, "900 K": 9.2}, "doping_at_that_power_factor_per_cm3": {"300 K": 1e+21, "600 K": 1e+21, "900 K": 1e+21}, "seebeck_coefficient_at_that_power_factor_microvolt_per_K": {"300 K": 183, "600 K": 234, "900 K": 265}, "gap_of_these_bands_eV": 6.12}, "ground_state": {"method": "r²SCAN", "program": "dft", "energy_above_hull_meV_per_atom": 22, "magnetic_order": "none"}, "notes_on_the_results": {"notes": ["The holes are so heavy that they may hop rather than move in bands, which the calculation assumes.", "The bands are r²SCAN's, corrected by a fit to HSE06's own levels at 34 k-points. Near the edges the fit misses a point that is left out of it by about 3 meV, on average.", "The bands have a gap of 6.12 eV, against a gap of 5.15 eV in r²SCAN with spin–orbit coupling.", "Within 0.3 eV of their top, the valence bands have maxima at the zone-boundary point k = (0.5, 0, −0.5) (one valley, shared by 2 bands), at the zone-boundary point k = (0.5, 0.5, −0.5) (one valley, 0.06 eV lower), at the zone-boundary point k = (0.5, 0, 0) (one valley, 0.07 eV lower), at the zone-boundary point k = (0.5, 0.5, −0.5) (one valley, shared by 2 bands, 0.10 eV lower) and further off at other points. Here k is in the reciprocal axes of the conventional cell. Valleys with a barrier of under 15 meV between them count as one. Where two bands cross, the interpolation can make the crossing look like a valley.", "The sums count the calculated bands' states within 1.2 eV of the band edges, with BoltzTraP2's limit on the Fermi function's argument (fd._FD_XMAX) set to 60. For the second set, our script finds the mean squared velocity at each energy in bins of 0.005 meV, on up to eight randomly shifted k-meshes.", "BoltzTraP2 interpolated the bands from 294 k-points that symmetry leaves distinct, and misses further points near the edges by about 3 meV. The crystal's lattice planes lie up to 10.6 Å apart, so each k-point near a band edge was put on a line of 12 across the zone, at right angles to those planes. As a check, the sums were repeated with lines of half as many, and with a Fourier series that is smoother from one line to the next, each time with other random shifts. That changes the given tables of Seebeck coefficients and conductivities by 5% or less, with a coefficient's size taken as at least 86 μV/K and at most 500. Any that it changes by over 5%, or doesn't give, is null, as is an axis's coefficient wherever its conductivity is. So is any mass or power factor that rests on one, or itself changes by over 10%, or whose best doping isn't settled.", "The highest power factor is sought among the dopings of 10¹⁷ to 10²¹ per cm³ that give the coefficient the carriers' own sign, and leave the Fermi level within 0.5 eV of the gap. At 300, 600 and 900 K it is still rising at one of those limits."]}, "run_times": {"this_property": ["r²SCAN+SOC single point with band energies, 7 runs (60 atoms, 12 k-points): from 32 s (bands at 4 k-points) to 2.4 min (bands at 36 k-points) on 16 vCPUs (AMD EPYC), summing to 11 min.", "Gaussian-process model of a hybrid's correction to the bands, 3 runs: 1 to 2 s each on 4 vCPUs (Intel Xeon), summing to 4 s.", "HSE06+SOC single point with band energies, 5 runs (60 atoms, 6 k-points, bands at 6 k-points, light settings): 3.2 to 9.8 min each on 32 vCPUs, summing to 33 min.", "r²SCAN+SOC single point with band energies, 6 runs (60 atoms, 12 k-points, bands at 32 k-points): 2.2 to 4.9 min each on 16 vCPUs (Intel Xeon), summing to 21 min.", "BoltzTraP2, band interpolation and Boltzmann transport, 3 runs (60 atoms, 47 bands): from 31 s (216 irreducible k-points) to 38 s (294 irreducible k-points) on 4 vCPUs (AMD EPYC), summing to 1.7 min.", "BoltzTraP2, band interpolation and search for valleys (60 atoms, 47 bands, 108 irreducible k-points): 2 s on 4 vCPUs (AMD EPYC).", "Together these used 26 vCPU-hours."]}}